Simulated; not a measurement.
{"formula": "Rb3PO4", "space_group": "Pnma", "property": "large polarons", "method": {"name": "r²SCAN, by Fröhlich's model and Feynman's solution of it, from the band masses, the Born charges and the vibrations at Γ", "program": "dft", "known_error": "In our tests on six simple semiconductors and halides, the electrons' coupling lay within 20% of the value that follows from measurements in five (listed by Devreese, arXiv:cond-mat/0004497) and was half of it in CuCl (whose measured phonon we took from memory), and holes, edges of d or f bands and compounds of Pb, Bi or Po weren't tested."}, "notes": ["Masses are in electron masses, at the polar phonons' energy from each band edge, and α is the Fröhlich coupling. The model leaves out short-range forces, which can trap a carrier whatever its α.", "Here k is in the reciprocal vectors of the cell that is given.", "The remaining notes are on the crystal's structure and ground state.", "The gap in r²SCAN is typically 20 to 30% too narrow, by our tests."], "structure": {"cell": {"a": 11.674, "b": 8.439, "c": 6.188}, "sites": [["Rb", "4c", 0.0716, 0.25, 0.1369], ["Rb", "8d", 0.1438, 0.0076, 0.6913], ["P", "4c", 0.3856, 0.25, 0.7805], ["O", "4c", 0.2722, 0.25, 0.9119], ["O", "4c", 0.4875, 0.25, 0.9427], ["O", "8d", 0.1084, 0.5988, 0.1385]], "relaxed_in": "r²SCAN", "starting_structure": "a calculated one from the Materials Project"}, "values": {"electron_frohlich_coupling": 3.93, "electron_polaron_binding_meV": 146, "electron_polaron_mass_m_e": 1.3, "hole_frohlich_coupling": null, "hole_polaron_binding_meV": null, "hole_polaron_mass_m_e": null, "mean_longitudinal_polar_phonon_meV": 35}, "ground_state": {"method": "r²SCAN", "program": "dft", "energy_above_hull_meV_per_atom": 0, "magnetic_order": "none"}, "notes_on_the_results": {"notes": ["ε∞ is 2.42 and ε₀ is 6.68, and 1/ε∞ − 1/ε₀, as a mean over directions, is 0.263. The longitudinal polar modes that screen most lie between 26 and 130 meV. One mean stands for them only roughly.", "Electrons, at Γ: the conductivity mass is 0.51, and α uses ⟨√m⟩² = 0.51. Summed over the polar modes, α is 3.93, and with a mean phonon of 35 meV the length √(ħ/2mω) is 14.5 Å. The polaron is bound by 146 meV, and its mass is 1.3.", "Holes, at a point near k = (0, 0, 0.17): their bands are flat in some direction, so they have no mass, and the model doesn't apply."]}, "run_times": {"this_property": ["r²SCAN DFPT Γ-point phonons, permittivity and Born charges with their ground state (32 atoms, 16 k-points, further k-points of its own for the field's response): 96 s on 16 vCPUs (Intel Xeon).", "r²SCAN single point with band energies, 2 runs (32 atoms, 16 k-points): 34 s (bands at 56 k-points) and 55 s (bands at 105 k-points) on 16 vCPUs (Intel Xeon).", "Together these used 49 vCPU-minutes."]}}